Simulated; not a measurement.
{"formula": "BaAu4Al4", "space_group": "P4_2/nmc", "property": "relaxed structure and formation energy", "method": {"name": "r²SCAN", "program": "our DFT code", "known_error": "On alloys and other crystals with few anions or none in our tests, it missed measured formation enthalpies by 0.05 eV per atom and volumes by 1.5% on average. Its competing phases and elements may have used any of our builds. Put on one zero, their energies agreed within 0.13 meV per atom in nine of ten, but about one magnetic run in fifty ended in another state."}, "notes": ["A learned potential took the relaxation's first steps, and DFT finished it. No distortion of lower symmetry was looked for, except any that an order of spins or orbitals brings, so the crystal may be unstable against one.", "The values with spin–orbit coupling rest on a further run, with no atom moved. All the others leave it out. In our tests on six compounds, our DFT code and VASP differed by 0.01 eV per atom on average in the coupling's effect on the formation energy.", "The hull is built from a list of measured and predicted phases of these elements, in the same method. Most of those were relaxed by a learned potential and then loosely by DFT, which in a few left the potential's cell as it was.", "In our tests the cohesive energies of 22 transition metals missed by 0.4 eV per atom on average, and a compound carries its elements' errors in proportion.", "The states at the Fermi level are averaged over about 0.1 eV.", "The formation energy is relative to bcc Ba, fcc Au and fcc Al."], "values": {"formation_energy_eV_per_atom": -0.579, "energy_above_hull_meV_per_atom": 58, "cohesive_energy_eV_per_atom": 3.92, "band_gap_eV": 0.0, "states_at_fermi_level_per_eV_per_atom": 0.39, "unenhanced_sommerfeld_coefficient_mJ_per_K2_per_mol_of_atoms": 0.93, "density_g_per_cm3": 9.33, "volume_Å3_per_atom": 20.43, "magnetic_order": "none", "formation_energy_with_spin_orbit_eV_per_atom": -0.606, "band_gap_with_spin_orbit_eV": 0.0, "states_at_fermi_level_with_spin_orbit_per_eV_per_atom": 0.4, "dimensions_of_bonding": 3, "is_polar": false, "nearest_neighbours_Å": {"Au–Al": 2.57, "Ba–Au": 3.4}, "neighbours": {"Ba": "12 Au (4 at 3.40 and 8 at 3.84 Å) and 12 Al (8 at 3.73 and 4 at 3.78 Å)", "Au": "5 Al (2 at 2.57, 1 at 2.60 and 2 at 2.75 Å), 1 Au at 2.73 Å and 3 Ba (1 at 3.40 and 2 at 3.84 Å) [3 more Au at 3.51 to 3.73 Å]", "Al": "5 Au (2 at 2.57, 1 at 2.60 and 2 at 2.75 Å), 4 Al (1 at 3.10, 2 at 3.14 and 1 at 3.36 Å) and 3 Ba (2 at 3.73 and 1 at 3.78 Å)"}, "lowest_mixture_of_other_formulas": [{"formula": "BaAu3Al2", "space_group": "Pnma", "share_of_atoms": 0.667, "formation_energy_eV_per_atom": -0.714, "structure_is_by_analogy": true}, {"formula": "AuAl2", "space_group": "Fm-3m", "share_of_atoms": 0.333, "formation_energy_eV_per_atom": -0.483, "structure_is_from": "the Materials Project"}], "energy_above_that_mixture_meV_per_atom": 58}, "structure": {"origin_choice": 2, "cell": {"a": 6.459, "c": 8.816}, "sites": [["Ba", "2a", 0.75, 0.25, 0.75], ["Au", "8g", 0.25, 0.0387, 0.572], ["Al", "8g", 0.25, 0.0099, 0.8662]], "relaxed_in": "r²SCAN", "before_relaxation": {"source": "a calculated one from the Alexandria database", "space_group": "P4_2/nmc", "origin_choice": 2, "cell": {"a": 6.512, "c": 8.885}, "sites": [["Ba", "2a", 0.75, 0.25, 0.75], ["Au", "8g", 0.25, 0.0371, 0.5725], ["Al", "8g", 0.25, 0.0133, 0.8661]]}}, "notes_on_the_results": {"notes": ["Another structure of this formula, one from Alexandria in space group I4/m, lies 58 meV per atom below the crystal. That structure has a formation energy of −0.637 eV per atom and 21.1 Å³ per atom, and is listed with 9 atoms in its primitive cell. On its own mesh of k-points, that structure's gap is zero in r²SCAN.", "No lower state came from starting with parallel spins."]}, "run_times": {"relaxation_and_ground_state": ["The learned potential PET-MAD, first guess at the structure, which DFT may not use (18 atoms): 15 s on 4 vCPUs (AMD EPYC).", "Our DFT code, r²SCAN single point, 4 runs (18 atoms): from 18 s (96 k-points, light settings) to 42 s (96 k-points, spin-polarised, light settings) on 4 vCPUs (Intel Xeon), summing to 2.1 min.", "Our DFT code, r²SCAN single point (18 atoms, 256 k-points): 24 s on 16 vCPUs (Intel Xeon).", "Our DFT code, r²SCAN relaxation, 2 runs (18 atoms): 18 s (96 k-points, 5 steps) and 39 s (256 k-points, 4 steps) on 16 vCPUs (Intel Xeon).", "Our DFT code, r²SCAN single point with band energies (18 atoms, 108 k-points, bands at 72 k-points): 18 s on 16 vCPUs (Intel Xeon).", "Our DFT code, r²SCAN single point with density of states (18 atoms, 64 k-points, 512-point k-mesh for the density of states): 18 s on 16 vCPUs (Intel Xeon).", "Our DFT code, r²SCAN+SOC single point with density of states (18 atoms, 64 k-points, 512-point k-mesh for the density of states): 51 s on 16 vCPUs (Intel Xeon).", "Together these used 54 vCPU-minutes."]}}